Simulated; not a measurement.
{"formula": "Ru2ZrAl", "space_group": "Fm-3m", "property": "optical response and colour of a metal", "method": {"name": "r²SCAN", "program": "dft", "known_error": "In our tests on 21 metals, its reflectance near 633 nm missed the measured one by 4 percentage points in the median, but by 19 to 28 in copper, TiN and AuAl₂, and in an earlier test by 38 in VN."}, "notes": ["The spectrum is that of independent particles, without local fields or spin–orbit coupling. The free electrons' damping isn't calculated, but taken as 0.1 eV. The transitions between bands are smeared by 0.1 eV, and their lifetimes, which would smooth peaks and dips, are left out.", "A reflectance is a flat surface's at normal incidence, and the colour is that of its mirror reflection in daylight. They and ε are means over polarisations. The film is free-standing and has that mean ε, and the sunlight is AM1.5G. The sphere is far smaller than the wavelength, and a value for a range is a mean over photon energy. The dip is the lowest clear local minimum from 390 to 750 nm, and its place is only rough.", "The lowest plasmon is taken as the first energy at which ε₁ rises through zero with an ε₂ under 2, or under 5 if that zero is sharp. The strongest peak of energy loss can lie far higher. Over 8 eV ε₁ often grazes zero, so the plasmon can be many eV wide, and another zero could have counted. Its energy hasn't been tested against measurement."], "values": {"unscreened_plasma_energy_of_free_electrons_eV": 4.78, "lowest_plasmon_eV": 15.7, "interband_onset_eV": null, "reflectance_percent": {"450 nm": 37, "550 nm": 51, "633 nm": 49, "650 nm": 48}, "permittivity_at_633_nm": {"ε1": 13, "ε2": 20}, "dip_in_reflectance": {"wavelength_nm": 450, "reflectance_percent": 37}, "interband_ε2": {"0.5 eV": 65, "0.75 eV": 22, "1 eV": 14, "1.25 eV": 8.9, "1.5 eV": 11, "2 eV": 21, "3 eV": 11, "5 eV": 15}, "colour_CIELAB": {"L*": 76, "a*": -6, "b*": 13, "C*": 14}, "sunlight_absorbed_by_an_opaque_piece_percent": 48, "daylight_through_a_10_nm_film_percent": 22, "absorption_of_a_small_sphere_in_water_um2_per_um3": {"400 to 700 nm": 11, "700 to 1350 nm": 7.5}, "mean_interband_ε2_from_800_to_2500_nm": 18}, "structure": {"cell": {"a": 6.256}, "sites": [["Ru", "8c", 0.25, 0.25, 0.25], ["Zr", "4a", 0, 0, 0], ["Al", "4b", 0.5, 0.5, 0.5]], "relaxed_in": "r²SCAN", "starting_structure": "a calculated one from the Materials Project"}, "ground_state": {"method": "r²SCAN", "program": "dft", "energy_above_hull_meV_per_atom": 3, "magnetic_order": "none"}, "notes_on_the_results": {"notes": ["The mean ε₁ first rises through zero at 1.25 eV, but with an ε₂ of 10 that is too damped to count as a plasmon. The lowest zero that is sharp, or has little loss, is the plasmon at 15.70 eV.", "Up to 8 eV, the mean ε₂ of the transitions between bands has local peaks of 22 at 2.2 eV and 33 at 3.9 eV. It is already over 1 at 0.3 eV, the lowest energy that is looked at, so no onset is given. A clear window, in which it stays under 1 just above the plasmon, is looked for only where the plasmon lies under 5 eV.", "Between 0.5 and 5 eV, a small sphere of it in water absorbs with its most prominent peak at 2.56 eV, where its cross-section for each volume is 17 μm² per μm³ and ε is 3.3 + 13i. By 5 eV that cross-section has risen further, to 33. The sphere's plasmon needs ε₁ near −3.5 and a small ε₂."]}, "run_times": {"this_property": ["r²SCAN single point with independent-particle optics (4 atoms, 1,024 k-points, 35 empty bands, k·p interpolation between the k-points): 70 s on 4 vCPUs (AMD EPYC)."]}}